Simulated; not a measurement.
{"formula": "Ag2WO4", "space_group": "Pnnm", "property": "point defect", "of": {"defect": "Ag vacancy", "site": ["Ag", "4e", 0, 0, 0.2818]}, "method": {"name": "HSE06 supercell at one k-point, with the atoms held where r²SCAN left them after a search in PBEsol, and corrected for its size", "program": "VASP 6.6.1, with our DFT code for the band gap and the permittivities, and pydefect 0.10.1 for the correction", "known_error": "This sort of defect wasn't checked systematically, but donors' levels deeper than 0.1 eV were 0.3 eV from measured ones on average, and anion vacancies' 0.5 eV; it binds localised holes less deeply than our study in r²SCAN, by up to 2 eV in the widest gaps."}, "notes": ["In such a compound of W, HSE06's gap may be too wide as well as too narrow, and the levels' depths err with it.", "The remaining notes are on the crystal's structure and ground state.", "r²SCAN puts Cu's and Ag's filled d levels too high, so such a compound's gap is typically 0.8 to 1.5 eV too narrow, and can close."], "caution": "Some of these results are doubtful; see the notes after them.", "structure": {"cell": {"a": 6.169, "b": 10.136, "c": 12.125}, "sites": [["Ag", "2a", 0, 0, 0], ["Ag", "2c", 0, 0.5, 0], ["Ag", "4e", 0, 0, 0.2818], ["Ag", "8h", 0.0117, 0.2456, 0.1491], ["W", "4f", 0, 0.5, 0.3558], ["W", "4g", 0.4858, 0.7262, 0], ["O", "4g", 0.2961, 0.3896, 0], ["O", "4g", 0.3391, 0.916, 0], ["O", "8h", 0.1655, 0.6535, 0.3896], ["O", "8h", 0.1823, 0.1748, 0.3867], ["O", "8h", 0.1857, 0.4228, 0.2637]], "relaxed_in": "r²SCAN", "starting_structure": "a calculated one from the Materials Project"}, "values": {"host_band_gap_eV": 2.9, "stable_charges": [0, -1], "further_charges_may_be_stable": true, "transition_levels": [{"charges": "0/-1", "above_valence_band_eV": null, "below_conduction_band_eV": null}]}, "ground_state": {"method": "r²SCAN", "program": "our DFT code", "energy_above_hull_meV_per_atom": 0, "magnetic_order": "none"}, "notes_on_the_results": {"notes": ["Charges from +1 to −1 were calculated, in a supercell of 112 atoms whose images lie 11.9 Å apart. There, at one mean-value k-point, away from Γ, VASP relaxed 16 defect structures with PBEsol, and then, with r²SCAN, the best at each charge that the defect held. A relaxation stops, often at its first step in the second functional, once it is predicted to gain under 4 meV more in the first or 8 meV in the second, and that gain is counted. One that runs out of steps may have up to 50 meV left. The size correction (after Kumagai and Oba) uses a static permittivity taken as 13 to 24 by axis. In our DFT code's perturbation theory with r²SCAN a polar vibration is too near zero in frequency to fix the permittivity, and that vibration is taken as real and very soft. Of three sites it is on the one that is lowest at a charge of −1, by 0.15 and 0.24 eV in PBEsol. Its other charges were started only there, and on another site its levels may differ. Of the four sites that Ag has, only three were calculated.", "VASP then ran HSE06 on two of the defect's structures and on the perfect cell, with the atoms held. Those are the states that were stable in r²SCAN or might become so, and the hybrid hasn't tested any other charge. The valence-band top is the perfect cell's highest level, moved by r²SCAN's step from its k-point to the true top, and the gap of 2.9 eV is HSE06's by our DFT code. These values leave out spin–orbit coupling, which narrows the ground state's gap by 0.06 eV.", "A carrier is widely spread in the hybrid. In so small a cell its exchange with itself and the size correction then make its level too deep, so that isn't settled. In our tests such acceptors came out 0.15 to 0.35 eV deeper than measured.", "As the Fermi level rises through the gap, the defect's charge goes from 0 to −1. (0/−1) isn't settled, and came out 0.34 eV above the valence-band top and 2.56 eV below the conduction-band bottom. No positive state was found to be stable in the gap (but no starting structure put a second hole into the first one's distortion).", "Counting from the valence-band top, the study from r²SCAN's energies, in the same gap, has (0/−1) at 0.48 eV. That study's energy at a charge of 0 isn't plain r²SCAN's, whose self-interaction tends to spread a carrier. The trapped hole's energy is taken from its orbital, as calculated in the same structure without that carrier.", "At a charge of −1, its 4 nearest O (at first 2.16 to 2.45 Å away) move about 0.05 Å inwards. At a charge of 0, with one unpaired electron and 40% of the atoms' spin on one Ag, its 4 nearest O (at first 2.16 to 2.45 Å away) move about 0.05 Å inwards.", "At a charge of 0 a carrier has a wide orbital, which in so small a cell gains up to 0.09 eV too much by exchange with itself, so it may be bound that much less. With self-interaction taken out, the study in r²SCAN traps a hole 0.48 eV from the valence-band top, at a charge of 0. Methods can differ by half an eV or more on such a carrier, even on one structure.", "The remaining notes are on the crystal's structure and ground state.", "The crystal's relaxation began in space group Pnn2 with 56 atoms in the primitive cell, and ended within 0.03 Å of the higher symmetry of space group Pnnm."]}, "run_times": {"this_property": ["Our DFT code, r²SCAN single point (56 atoms, 12 k-points): 41 s on 4 vCPUs (AMD EPYC).", "Our DFT code, r²SCAN single point (56 atoms, 48 k-points): 33 s on 16 vCPUs (AMD EPYC).", "Our DFT code, HSE06 single point with band energies (56 atoms, 8 k-points, bands at 3 k-points): 6.5 min on 32 vCPUs (AMD EPYC).", "Our DFT code, r²SCAN single point with band energies (56 atoms, 45 k-points, bands at 4 k-points): 31 s on 16 vCPUs (AMD EPYC).", "Our DFT code, r²SCAN DFPT Γ-point phonons, permittivity and Born charges with their ground state (56 atoms, 24 k-points, further k-points of its own for the field's response): 10 min on 16 vCPUs (AMD EPYC).", "Our DFT code, r²SCAN DFPT Γ-point phonons with their ground state (56 atoms, 90 k-points): 50 min on 16 vCPUs (Intel Xeon).", "pydefect, finite-size charge corrections, 19 runs: 2 to 4 s each on 4 vCPUs, summing to 49 s.", "Its runs, timed or not, include those on the perfect crystal, and the semilocal search for the defect's structures."]}}